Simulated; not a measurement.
{"formula": "TiRhAu4", "space_group": "Cm", "property": "magnetic ground state among collinear orders", "method": {"name": "r²SCAN", "program": "dft", "known_error": "On metals with no moment on V to Ni or in an f shell in our tests, it told rightly whether a magnet has a net moment or is an antiferromagnet in 4 of 7, gave moments to 7 of 18 that have no magnetic order, and made weak magnets' moments several times too large. Its competing phases and elements may have used any of our builds. Put on one zero, their energies agreed within 0.13 meV per atom in nine of ten, but about one magnetic run in fifty ended in another state."}, "notes": ["The values leave out spin–orbit coupling."], "values": {"magnetic_order": "none", "kind_of_order_is_decided_in_this_method": true, "net_moment_μB_per_formula_unit": 0.0}, "structure": {"cell": {"a": 5.012, "b": 8.574, "c": 5.06, "beta": 112.6}, "sites": [["Ti", "2a", 0, 0, 0], ["Rh", "2a", 0.3989, 0, 0.4002], ["Au", "4b", 0.4326, 0.3376, 0.4662], ["Au", "4b", 0.4697, 0.1642, 0.9438]], "relaxed_in": "r²SCAN", "starting_structure": "a calculated one from the Alexandria database"}, "ground_state": {"method": "r²SCAN", "program": "dft", "energy_above_hull_meV_per_atom": 98}, "notes_on_the_results": {"notes": ["No lower state came from starting with parallel or opposed spins."]}}